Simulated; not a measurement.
{"formula": "Y2MgVO6", "space_group": "R-3", "property": "lattice thermal conductivity", "of": {"temperature_K": 300}, "method": {"name": "harmonic phonons by finite displacements in r²SCAN+U", "program": "Our DFT code for the forces and phonopy 4.13 for the interpolation, with our own scripts for the force constants and sums", "known_error": "In our tests of r²SCAN, 11 of 136 crystals with a measured structure had an imaginary mode, and in 7 crystals whose lowest mode was at 20i to 73i cm⁻¹, VASP's lay within 9 cm⁻¹ of it."}, "notes": ["Wavevectors q are in the reciprocal axes of the conventional cell.", "The remaining notes are on the crystal's structure and ground state.", "r²SCAN+U can choose the wrong magnetic order, or give one to a crystal that really has none.", "A U can give moments to a compound with one d electron that really has none, as it does the metal SrVO₃, and VO₂, whose ions really pair."], "caution": "Some of these results are doubtful; see the notes after them.", "structure": {"cell": {"a": 5.466, "c": 12.835}, "sites": [["Y", "6c", 0, 0, 0.2571], ["Mg", "3a", 0, 0, 0], ["V", "3b", 0, 0, 0.5], ["O", "18f", 0.0146, 0.4123, 0.2499]], "relaxed_in": "r²SCAN+U (U = 1 eV on V)", "starting_structure": "a guess, made by putting other elements into another crystal's structure, and relaxing or resizing it with learned potentials"}, "values": {"conductivity_W_per_m_K": null}, "ground_state": {"method": "r²SCAN+U", "program": "our DFT code", "energy_above_hull_meV_per_atom": 70, "magnetic_order": "ferromagnetic"}, "notes_on_the_results": {"notes": ["No conductivity was calculated, since the Boltzmann equation needs every phonon to be real.", "There are imaginary modes at 4 of the 4 wavevectors that were calculated. The lowest calculated mode is 387i cm⁻¹ at q = (0, 1/2, 1). It has 99% of its kinetic energy on O. O moves furthest. So the crystal, as calculated, would distort at 0 K.", "In a magnet with a gap, an imaginary mode of over half the spectrum's highest frequency may mean that the electrons' calculated state is itself unstable, or nearly so, to another order of charges or orbitals. Its size may then be far off, and it needn't show that the real crystal distorts."]}, "run_times": {"this_property": ["Our DFT code, r²SCAN+U single point (10 atoms, 6×6×6 k-mesh, spin-polarised): 35 s on 4 vCPUs (Intel Xeon).", "Our DFT code, r²SCAN+U single point, 50 runs (spin-polarised): from 15 s (10 atoms, 6×6×6 k-mesh) to 2.9 min (20 atoms, 108 k-points) on 16 vCPUs, summing to 53 min.", "Our DFT code, PBEsol+U single point, 5 runs (10 atoms, spin-polarised): from 10 s (4×4×4 k-mesh, light settings) to 28 s (7×7×7 k-mesh) on 4 vCPUs (Intel Xeon), summing to 78 s.", "Our DFT code, PBEsol+U search for the lowest filling of the orbitals, 2 runs (10 atoms, 3×3×3 k-mesh, spin-polarised, light settings): 6 to 69 s each on 4 vCPUs (Intel Xeon).", "Our DFT code, PBEsol+U relaxation (10 atoms, 98 k-points, spin-polarised, 6 steps): 16 s on 4 vCPUs (Intel Xeon).", "Our DFT code, PBEsol+U single point with band energies, 3 runs (10 atoms, 7×7×7 k-mesh, spin-polarised): from 30 s (bands at 37 k-points) to 38 s (bands at 92 k-points) on 4 vCPUs (Intel Xeon), summing to 1.7 min.", "Our DFT code, PBEsol+U DFPT permittivity and Born charges with their ground state (10 atoms, 6×6×6 k-mesh, further k-points of its own for the field's response, spin-polarised): 76 s on 16 vCPUs (Intel Xeon).", "phonopy, phonon spectrum and thermal properties from given force constants (10 atoms): 3 s on 4 vCPUs (AMD EPYC).", "phonopy, phonon density of states from given force constants (10 atoms): 2 s on 4 vCPUs (AMD EPYC).", "Together these used 15 vCPU-hours."]}}